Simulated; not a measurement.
{"formula": "Y2(CN2)3", "space_group": "C2/m", "property": "point defect", "of": {"defect": "Ca on Y's site"}, "method": {"name": "HSE06 supercell at one k-point, with the atoms held where r²SCAN left them after a search in PBEsol, and corrected for its size", "program": "VASP 6.6.1, with our DFT code for the band gap and the permittivities, and pydefect 0.10.1 for the correction", "known_error": "Only two deep acceptors' levels were checked, which were 0.06 and 0.13 eV deeper than measured; it binds localised holes less deeply than our study in r²SCAN, by up to 2 eV in the widest gaps."}, "notes": ["Charges from +1 to −1 were calculated, in a supercell of 66 atoms whose images lie 10.1 Å apart. There, at one mean-value k-point, away from Γ, VASP relaxed five defect structures with PBEsol, and then, with r²SCAN, the best at each charge that the defect held. A relaxation stops, often at its first step in the second functional, once it is predicted to gain under 4 meV more in the first or 8 meV in the second, and that gain is counted. One that runs out of steps may have up to 50 meV left. The size correction (after Kumagai and Oba) uses a static permittivity of 7.9 to 15.9 by axis.", "Only the nearest neighbours are listed, so longer bonds may be left out.", "The remaining notes are on the crystal's structure and ground state.", "The gap in r²SCAN is typically 20 to 30% too narrow, by our tests."], "caution": "Some of these results are doubtful; see the notes after them.", "structure": {"cell": {"a": 14.299, "b": 3.779, "c": 5.22, "beta": 95.95}, "sites": [["Y", "4i", 0.1342, 0, 0.5704], ["C", "2a", 0, 0, 0], ["C", "4i", 0.3284, 0, 0.9057], ["N", "4i", 0.0118, 0, 0.2354], ["N", "4i", 0.31, 0, 0.6682], ["N", "4i", 0.3434, 0, 0.1377]], "relaxed_in": "r²SCAN", "starting_structure": "a calculated one from the Materials Cloud three-dimensional crystals database, as copied in the data set Massive Atomic Diversity"}, "values": {"host_band_gap_eV": 3.57, "stable_charges": [0, -1], "further_charges_may_be_stable": true, "transition_levels": [{"charges": "0/-1", "above_valence_band_eV": null, "below_conduction_band_eV": null}]}, "ground_state": {"method": "r²SCAN", "program": "our DFT code", "energy_above_hull_meV_per_atom": 0, "magnetic_order": "none"}, "notes_on_the_results": {"notes": ["VASP then ran HSE06 on two of the defect's structures and on the perfect cell, with the atoms held. Those are the states that were stable in r²SCAN or might become so, and the hybrid hasn't tested any other charge. The valence-band top is the perfect cell's highest level, moved by r²SCAN's step from its k-point to the true top, and the gap of 3.6 eV is HSE06's by our DFT code.", "As the Fermi level rises through the gap, the defect's charge goes from 0 to −1. (0/−1) isn't settled: at a charge of 0, the study in r²SCAN, with self-interaction taken out, traps its hole, and the hybrid binds it less than that study does, and by under 0.6 eV if at all, on a structure from that study. It isn't known whether the defect can turn positive.", "Counting from the valence-band top, the study from r²SCAN's energies, in the same gap, has (0/−1) at 0.91 eV. That study's energy at a charge of 0 isn't plain r²SCAN's, whose self-interaction tends to spread a carrier. The trapped hole's energy is taken from its orbital, as calculated in the same structure without that carrier.", "At a charge of −1, it has 7 N at 2.42 to 2.58 Å, where Y had 7 N at 2.34 to 2.51 Å.", "With self-interaction taken out, the study in r²SCAN traps a hole 0.91 eV from the valence-band top, at a charge of 0. Methods can differ by half an eV or more on such a carrier, even on one structure.", "These further numbers aren't settled. A state at a charge of 0 isn't counted, since a carrier is bound less than in r²SCAN with its self-interaction taken out. If it is counted, then by HSE06's own states, at 0 and −1, (0/−1) lies 0.46 eV above the valence-band top. The energy of so spread a hole depends on the cell. At its one k-point, the perfect crystal's highest filled level lies 0.10 eV below the valence-band top, and the hole gains up to 0.16 eV by exchange with itself.", "No starting structure put a second hole into the first one's distortion, so a state with two may lie lower than any here, which would deepen its level or add one.", "HSE06 often makes so wide a gap too narrow, by a few tenths of an eV or, in the widest, by over 2 eV, so levels may lie further from one edge or both than is given, and one just inside the true gap may be missed."]}, "run_times": {"this_property": ["Our DFT code, r²SCAN single point (11 atoms, 72 k-points): 6 s on 4 vCPUs (Intel Xeon).", "Our DFT code, HSE06 single point with band energies (11 atoms, 72 k-points, bands at 3 k-points): 37 s on 16 vCPUs (AMD EPYC).", "Our DFT code, r²SCAN single point with band energies (11 atoms, 162 k-points, bands at 4 k-points): 8 s on 4 vCPUs (AMD EPYC).", "Our DFT code, r²SCAN DFPT Γ-point phonons, permittivity and Born charges with their ground state (11 atoms, 135 k-points, further k-points of its own for the field's response): 19 s on 16 vCPUs (AMD EPYC).", "pydefect, finite-size charge corrections, 13 runs: 2 to 3 s each on 4 vCPUs, summing to 33 s.", "Its runs, timed or not, include those on the perfect crystal, and the semilocal search for the defect's structures."]}}